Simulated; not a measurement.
{"formula": "BiOSe", "space_group": "I4/mmm", "property": "Seebeck coefficient against doping and temperature", "of": {"carriers": "electrons"}, "method": {"name": "Boltzmann equation at a constant relaxation time, on r²SCAN's bands with spin–orbit coupling", "program": "The DFT code and BoltzTraP2 26.3.1", "known_error": "In our tests on 18 doped crystals with gaps under 1 eV in r²SCAN, it missed 76 measured coefficients by 24 μV/K in the median, and nine in ten by under 100."}, "notes": ["BoltzTraP2 interpolated the bands from 576 k-points that symmetry leaves distinct, and misses further points near the edges by about 1 meV.", "The undoped values hang on the gap, and the coefficient above all on the assumption that electrons and holes have the same relaxation time. At 300 K they hold only for a perfect crystal, since a real one's defects can outnumber so few carriers. At 300 K the coefficient can be tens of μV/K off, since the sums count no state over 18 kT from the Fermi level.", "Each mass is that of one parabolic band with as many electrons and the same conductivity or Seebeck coefficient. Those are of the electrons alone, and count the undoped crystal's own among them.", "The values without an axis are for grains of all orientations side by side.", "While one sign of carrier conducts, the coefficient depends on how the relaxation time changes with energy, and not on its length. The second set of values has scattering in proportion to the density of states, which in doped crystals missed measurements by more, nearly always falling short, and sometimes had the wrong sign.", "The highest power factor is sought among the dopings of 10¹⁷ to 10²¹ per cm³ that give the coefficient the carriers' own sign, and leave the Fermi level within 0.5 eV of the gap.", "Doping only moves the Fermi level in the static crystal's bands, which is crude at 10²¹ per cm³. Phonon drag and polarons are left out, and whether the crystal can be so doped or so heated isn't calculated.", "The remaining notes are on the crystal's structure and ground state.", "With spin–orbit coupling a gap in r²SCAN is usually too narrow, so it needn't be nearer the real one than the gap without."], "caution": "Some of these results are doubtful; see the notes after them.", "structure": {"cell": {"a": 3.994, "c": 15.541}, "sites": [["Bi", "4e", 0, 0, 0.1694], ["O", "4d", 0, 0.5, 0.25], ["Se", "4e", 0, 0, 0.4245]], "relaxed_in": "r²SCAN", "starting_structure": "a calculated one from the Alexandria database"}, "values": {"net_doping_per_cm3": [1e+18, 1e+19, 1e+20, 1e+21], "seebeck_coefficient_microvolt_per_K": {"300 K": [-468, -275, -109, -26], "600 K": [-331, -358, -178, -51], "900 K": [-166, -243, -221, -76]}, "seebeck_coefficient_with_scattering_by_density_of_states_microvolt_per_K": {"300 K": [-395, -210, -73, -6], "600 K": [-429, -302, -128, -14], "900 K": [-308, -294, -168, -25]}, "seebeck_coefficient_by_axis_microvolt_per_K": {"a": {"300 K": [-465, -273, -107, -25], "600 K": [-317, -354, -176, -49], "900 K": [-149, -231, -218, -73]}, "c": {"300 K": [-487, -296, -124, -30], "600 K": [-431, -382, -194, -61], "900 K": [-283, -320, -240, -91]}}, "conductivity_over_relaxation_time_1e18_per_ohm_m_s": {"300 K": [0.097, 0.98, 11, 83], "600 K": [0.21, 1.0, 10, 81], "900 K": [1.6, 2.0, 9.8, 77]}, "conductivity_over_relaxation_time_by_axis_1e18_per_ohm_m_s": {"a": {"300 K": [0.13, 1.3, 14, 100], "600 K": [0.28, 1.3, 13, 100], "900 K": [2.0, 2.6, 12, 95]}, "c": {"300 K": [0.032, 0.33, 4.2, 43], "600 K": [0.078, 0.41, 4.4, 42], "900 K": [0.6, 0.8, 4.4, 41]}}, "undoped_seebeck_coefficient_microvolt_per_K": {"300 K": -348, "600 K": -204, "900 K": -154}, "undoped_seebeck_coefficient_with_scattering_by_density_of_states_microvolt_per_K": {"300 K": -825, "600 K": -441, "900 K": -309}, "undoped_seebeck_coefficient_by_axis_microvolt_per_K": {"a": {"300 K": -318, "600 K": -184, "900 K": -136}, "c": {"300 K": -641, "600 K": -361, "900 K": -276}}, "undoped_conductivity_over_relaxation_time_1e18_per_ohm_m_s": {"300 K": 0.00042, "600 K": 0.17, "900 K": 1.5}, "undoped_conductivity_over_relaxation_time_by_axis_1e18_per_ohm_m_s": {"a": {"300 K": 0.00057, "600 K": 0.22, "900 K": 2.0}, "c": {"300 K": 0.00012, "600 K": 0.058, "900 K": 0.58}}, "undoped_carriers_of_each_sign_per_cm3": {"300 K": 3100000000000000.0, "600 K": 1.2e+18, "900 K": 1.2e+19}, "fermi_level_above_the_conduction_band_bottom_eV": {"300 K": [-0.07, 0.0, 0.1, 0.39], "600 K": [-0.16, -0.07, 0.07, 0.39], "900 K": [-0.15, -0.12, 0.03, 0.37]}, "conductivity_mass_in_electron_masses": {"300 K": [0.29, 0.29, 0.27, 0.34], "600 K": [0.28, 0.28, 0.28, 0.35], "900 K": [0.29, 0.29, 0.29, 0.36]}, "seebeck_mass_in_electron_masses": {"300 K": [0.82, 0.84, 0.86, 0.85], "600 K": [0.85, 0.86, 0.86, 0.87], "900 K": [0.86, 0.86, 0.86, 0.88]}, "highest_power_factor_over_relaxation_time_1e10_W_per_m_K2_s": {"300 K": 13, "600 K": 34, "900 K": 57}, "doping_at_that_power_factor_per_cm3": {"300 K": 8e+19, "600 K": 2e+20, "900 K": 3e+20}, "seebeck_coefficient_at_that_power_factor_microvolt_per_K": {"300 K": -124, "600 K": -140, "900 K": -145}, "gap_of_these_bands_eV": 0.5}, "ground_state": {"method": "r²SCAN", "program": "dft", "energy_above_hull_meV_per_atom": 39, "magnetic_order": "none"}, "notes_on_the_results": {"notes": ["The undoped crystal's own electrons and holes change the coefficient by 10 μV/K or more up to 10¹⁸ per cm³ at 600 K and up to 10¹⁹ at 900 K, and the second set's often at heavier doping and lower temperature too. Those values hang on the gap, and on giving electrons and holes the same relaxation time. r²SCAN usually makes a gap too narrow. HSE06 gives these bands a gap of 0.86 eV.", "The bands have a gap of 0.50 eV, against a gap of 0.64 eV without spin–orbit coupling.", "Within 0.3 eV of their bottom, the conduction bands have minima at a point near k = (0, 0, 0.31) (2 valleys) and at a point near k = (0.26, 0.25, 0.99) (4 valleys, 0.04 eV higher). Here k is in the reciprocal axes of the conventional cell. Valleys with a barrier of under 15 meV between them count as one.", "The remaining notes are on the crystal's structure and ground state.", "Spin–orbit coupling narrows the gap in r²SCAN little, if at all. In our tests on such compounds of Pb, Bi or Po, that gap was typically 20 to 30% narrower than HSE06's, which may itself be too wide."]}, "run_times": {"this_property": ["r²SCAN+SOC single point with band energies, 4 runs (6 atoms, 144 k-points): from 9 s (bands at 48 k-points) to 25 s (bands at 264 k-points) on 16 vCPUs (AMD EPYC), summing to 68 s.", "BoltzTraP2, band interpolation and Boltzmann transport (6 atoms, 4 bands, 576 irreducible k-points): 25 s on 4 vCPUs (AMD EPYC).", "BoltzTraP2, band interpolation and search for valleys (6 atoms, 4 bands, 576 irreducible k-points): 22 s on 4 vCPUs (AMD EPYC).", "Together these used 21 vCPU-minutes."]}}